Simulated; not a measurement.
{"formula": "SrScPt2Zn", "space_group": "I-4m2", "property": "Bader charges", "method": {"name": "r²SCAN, with Bader's analysis of the density", "program": "our DFT code", "known_error": "In our tests on over 100 crystals, our DFT code's and VASP's mean charges of an element differed by 0.01 e in the median, and by about 0.3 e at most, in perchlorates, where our DFT code's match a calculation with all the electrons."}, "notes": ["A Bader charge is not an oxidation state: in a salt it's usually smaller, and in an alloy it also counts how the atoms share the space.", "Our own script averages the atoms' charges, and gives any maximum of the density on a bond between two like atoms of a non-metal or metalloid to those atoms.", "Electrons between the atoms, as in an electride, count as an atom's unless the density has a maximum there.", "The values leave out spin–orbit coupling."], "values": {"mean_charges_e": {"Sr": 1.4, "Sc": 1.58, "Pt": -1.55, "Zn": 0.13}, "mean_basin_volumes_Å3": {"Sr": 18.4, "Sc": 11.5, "Pt": 29.7, "Zn": 16.6}}, "structure": {"cell": {"a": 4.211, "c": 11.95}, "sites": [["Sr", "2a", 0, 0, 0], ["Sc", "2c", 0, 0.5, 0.25], ["Pt", "4e", 0, 0, 0.387], ["Zn", "2d", 0, 0.5, 0.75]], "relaxed_in": "r²SCAN", "starting_structure": "a calculated one from the Alexandria database"}, "ground_state": {"method": "r²SCAN", "program": "our DFT code", "energy_above_hull_meV_per_atom": 33, "magnetic_order": "none"}, "run_times": {"this_property": ["Our DFT code, r²SCAN single point with Bader charges (5 atoms, 864 k-points): 17 s on 4 vCPUs (AMD EPYC)."]}}